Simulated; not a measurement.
{"formula": "Sr2PbUS6", "space_group": "R3", "property": "electric field gradients and quadrupole couplings", "method": {"name": "r²SCAN+rVV10", "program": "dft", "known_error": "In our tests on 74 crystals, 83 quadrupole couplings of various elements lay typically 10% from the measured ones, and within 25% four times in five, though small ones can be far off."}, "notes": ["The gradients are for atoms at rest. Vzz is the tensor's principal value of largest size. A coupling is the size of eQVzz/h, for the isotope's tabulated quadrupole moment Q (Stone, IAEA, INDC(NDS)-0833, 2021). A site's number counts its element's sites in the structure's order.", "Spin–orbit coupling is left out, which can move the gradients at and beside Pb and U. In our tests it moved some heavy elements' by next to nothing, and Bi's in Bi₂Se₃ by over half.", "We haven't compared a gradient at Pb with measurement, so the known error doesn't cover it.", "The remaining notes are on the crystal's structure and ground state.", "Without spin–orbit coupling, the gap in r²SCAN+rVV10 of a compound of Pb, Bi or Po can be far wider than the real one, as it is in PbTe and Bi₂Te₃.", "With spin–orbit coupling a gap in r²SCAN+rVV10 is usually too narrow, so it needn't be nearer the real one than the gap without."], "structure": {"cell": {"a": 7.243, "c": 18.287}, "sites": [["Sr", "3a", 0, 0, 0], ["Sr", "3a", 0, 0, 0.4883], ["Pb", "3a", 0, 0, 0.2115], ["U", "3a", 0, 0, 0.702], ["S", "9b", 0.0128, 0.3998, 0.4435], ["S", "9b", 0.0694, 0.6946, 0.2826]], "relaxed_in": "r²SCAN+rVV10", "starting_structure": "a calculated one from the Alexandria database"}, "values": {"sites": {"Sr1": {"Vzz_1e21_V_per_m2": 3.75, "asymmetry": 0.0, "isotope": "87Sr", "quadrupole_coupling_size_MHz": 27.7, "highest_NQR_line_MHz": 4.61}, "Sr2": {"Vzz_1e21_V_per_m2": 2.72, "asymmetry": 0.0, "isotope": "87Sr", "quadrupole_coupling_size_MHz": 20.1, "highest_NQR_line_MHz": 3.35}, "Pb": {"Vzz_1e21_V_per_m2": 2.54, "asymmetry": 0.0}, "U": {"Vzz_1e21_V_per_m2": null}, "S1": {"Vzz_1e21_V_per_m2": 3.17, "asymmetry": 0.09, "Vzz_axis": "at 31° to its shortest bond (to U)", "isotope": "33S", "quadrupole_coupling_size_MHz": 5.31, "highest_NQR_line_MHz": 2.66}, "S2": {"Vzz_1e21_V_per_m2": 3.79, "asymmetry": 0.29, "Vzz_axis": "towards a neighbouring Pb", "isotope": "33S", "quadrupole_coupling_size_MHz": 6.36, "highest_NQR_line_MHz": 3.22}}}, "ground_state": {"method": "r²SCAN+rVV10", "program": "dft", "energy_above_hull_meV_per_atom": 85, "magnetic_order": "none"}, "notes_on_the_results": {"notes": ["In 10²¹ V/m², Vzz comes out as +0.49 (asymmetry 0.00) at U. That isn't given as a value, since the f shell may be partly filled, and this calculation can't be relied on for which of its orbitals are filled.", "By Löwdin's projections, S1's p orbital along the axis of Vzz holds 1.44 electrons, and the two across it 1.58 each on average; S2's p orbital along the axis of Vzz holds 1.42 electrons, and the two across it 1.58 each on average. These counts move charge from anions to cations, so they compare only between sites with like neighbours, and to about 0.03 electron. In our tests an imbalance of under 0.2 electron followed the gradient poorly."]}, "run_times": {"this_property": ["r²SCAN+rVV10 single point with electric field gradients (10 atoms, 5×5×5 k-mesh): 88 s on 4 vCPUs (Intel Xeon).", "r²SCAN+rVV10 single point (10 atoms, 5×5×5 k-mesh): 91 s on 4 vCPUs (Intel Xeon).", "Together these used 12 vCPU-minutes."]}}